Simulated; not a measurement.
{"formula": "DyGa3", "space_group": "Pm-3m", "property": "plasma frequency and Fermi velocity", "method": {"name": "r²SCAN", "program": "Our DFT code and BoltzTraP2 26.3.1", "known_error": "In our tests on 28 metals, its plasma frequencies missed the measured ones by 13% in the median and were mostly too high, most of all in the magnets Fe and FeSn, at 1.7 and 2.6 times the measured."}, "notes": ["BoltzTraP2 interpolated the bands from 1632 irreducible k-points. The sums over the Fermi surface are at 300 K, without spin–orbit coupling. The plasma frequency is Drude's, unscreened. All electrons are taken to have one mean free path λ, which isn't calculated. Correlations that make electrons heavier are left out.", "The remaining notes are on the crystal's structure and ground state.", "A real form can lie above another if it is made at high pressure or temperature. DFT can also misrank two forms, as r²SCAN puts rutile above anatase, and hcp Co above bcc.", "Dy is calculated as trivalent, with its 4f electrons held in the core, so their moment and levels are left out. Its PAW file is pslibrary's, regenerated with an added f projector that was set by agreement with VASP."], "caution": "The crystal's structure or ground state is in some doubt; see the notes after the results.", "values": {"plasma_frequency_eV": 7.14, "rms_fermi_velocity_1e5_m_per_s": 9.28, "resistivity_times_mean_free_path_1e-16_ohm_m2": 9.68}, "structure": {"cell": {"a": 4.23}, "sites": [["Dy", "1a", 0, 0, 0], ["Ga", "3c", 0, 0.5, 0.5]], "relaxed_in": "r²SCAN", "starting_structure": "a calculated one from the Materials Project"}, "ground_state": {"method": "r²SCAN", "program": "our DFT code", "energy_above_hull_meV_per_atom": 33, "magnetic_order_without_4f_moments": "none"}, "notes_on_the_results": {"notes": ["On their own k-mesh, these sums have 0.43 states per eV and atom at the Fermi level.", "The remaining notes are on the crystal's structure and ground state.", "The crystal lies 33 meV per atom above another structure of this formula, one from the Materials Project in space group P6_3/mmc."]}, "run_times": {"this_property": ["Our DFT code, r²SCAN single point with band energies, 8 runs (4 atoms, 9×9×9 k-mesh): from 6 s (bands at 56 k-points) to 20 s (bands at 320 k-points) on 4 vCPUs, summing to 95 s.", "Our DFT code, r²SCAN single point with band energies (4 atoms, 9×9×9 k-mesh, bands at 1,632 k-points): 12 s on 16 vCPUs (AMD EPYC).", "BoltzTraP2, band interpolation and Boltzmann transport, 5 runs (4 atoms, 2 bands): from 8 s (56 irreducible k-points) to 38 s (1,632 irreducible k-points) on 4 vCPUs (AMD EPYC), summing to 76 s.", "Together these used 15 vCPU-minutes."]}}